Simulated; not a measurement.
{"formula": "BaSrCu2S2F2", "space_group": "P4mm", "property": "spin–orbit splittings at the band edges", "method": {"name": "r²SCAN with spin–orbit coupling", "program": "dft", "known_error": "In our tests on 11 semiconductors with no atom heavier than tellurium, r²SCAN's split-off energies were typically 5% under the measured ones (in Carrier and Wei, arXiv:cond-mat/0403409), while its gaps are usually too narrow, and its spin splittings have had only one test against measurement (Sakano et al., arXiv:1205.3005)."}, "notes": ["The bands, and so the gap, were made self-consistent with spin–orbit coupling, with no atom moved.", "The remaining notes are on the crystal's structure and ground state.", "r²SCAN puts Cu's and Ag's filled d levels too high, so such a compound's gap is typically 0.6 to 1.1 eV too narrow, and can close."], "values": {"r²SCAN_gap_without_the_coupling_eV": 2.02, "r²SCAN_gap_with_the_coupling_eV": 2.01, "valence_top_at": "Γ", "conduction_bottom_at": "Γ", "valence_spin_splitting_meV": 0, "valence_spin_splitting_coefficient_α_eV_Å": "under 0.05", "conduction_spin_splitting_meV": 0, "conduction_spin_splitting_coefficient_α_eV_Å": "under 0.05"}, "structure": {"cell": {"a": 4.012, "c": 8.879}, "sites": [["Ba", "1a", 0, 0, 0], ["Sr", "1b", 0.5, 0.5, 0.3485], ["Cu", "2c", 0.5, 0, 0.6664], ["S", "1a", 0, 0, 0.5169], ["S", "1b", 0.5, 0.5, 0.8195], ["F", "2c", 0.5, 0, 0.1887]], "relaxed_in": "r²SCAN", "starting_structure": "a calculated one from the Open Quantum Materials Database"}, "ground_state": {"method": "r²SCAN", "program": "dft", "energy_above_hull_meV_per_atom": 8, "magnetic_order": "none"}, "notes_on_the_results": {"notes": ["Without the coupling, neither edge is a threefold level that lies clear of the other bands, so no split-off energy is given.", "Spins at the valence edge: the band's two branches lie within 1 meV of each other. Near Γ they have no splitting that is linear in k, or one with a coefficient under 0.05 eV Å. The fit gives about 0.032, which is too small to be resolved here.", "Spins at the conduction edge: the band's two branches lie within 1 meV of each other. Near Γ they have no splitting that is linear in k, or one with a coefficient under 0.05 eV Å. The fit gives about 0.035, which is too small to be resolved here."]}, "run_times": {"this_property": ["r²SCAN+SOC single point with band energies (8 atoms, 64 k-points, with a search for the band edges over many further k-points): 18 s on 16 vCPUs (AMD EPYC)."]}}